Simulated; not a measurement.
{"formula": "Ag2GeO3", "space_group": "P2_12_12_1", "property": "point defect", "of": {"defect": "interstitial Ag"}, "method": {"name": "r²SCAN supercell at one k-point, searched from several starting structures in PBEsol, relaxed in VASP, given its energies by single points in our DFT code, corrected for its size, and set against HSE06's band edges", "program": "VASP 6.6.1 for the supercells' structures, with our DFT code for their energies, our DFT code for the band edges and the permittivity, and pydefect 0.10.1 for the correction", "known_error": "This sort of defect wasn't checked systematically, but donors' levels deeper than 0.1 eV were 0.4 eV from measured ones on average, and anion vacancies' 0.6 eV; formation energies were 0.5 eV off for Schottky and Frenkel pairs, nearly all in halides, and a like calculation of neutral oxygen vacancies was 0.8 eV off. All those tests but the oxygen vacancies' had VASP's energies for the supercells, and not our DFT code's. The cells weren't relaxed again in our DFT code, which would usually change the energies only slightly."}, "notes": ["Charges from +3 to −1 were calculated, in a supercell of 96 atoms whose images lie 11.6 Å apart. There, at one mean-value k-point, away from Γ, VASP relaxed nine defect structures with PBEsol, and then, with r²SCAN, the best at each charge that the defect held. A relaxation stops, often at its first step in the second functional, once it is predicted to gain under 4 meV more in the first or 8 meV in the second, and that gain is counted. One that runs out of steps may have up to 50 meV left. The size correction (after Kumagai and Oba) uses a static permittivity of 9.2 to 9.7 by axis, from our DFT code's perturbation theory with r²SCAN. That functional gives this crystal a direct gap of only 0.51 eV, so the permittivity is a rough one, from a coarse k-mesh that avoids the points of high symmetry.", "By these energies the crystal can't form from O₂ at 1000 K and 1 bar (−1.10 eV for O), so, of the growths that its competing phases allow, the one that needs the least of that gas is taken, whether or not it is the best. These energies put the crystal 15 meV per atom above its competing phases of other formulas, which is within the functional's error, so it is taken as level with them, which narrows the chemical potentials' range or fixes them. From its element at 0 K, whatever else that would form, it costs 0.06 eV less.", "Where Ag has a partly filled d or f shell, its levels are less sure, since r²SCAN misplaces such a shell.", "Only its likeliest places were calculated, so a lower one may have been missed. Only the nearest neighbours are listed, so longer bonds may be left out.", "The remaining notes are on the crystal's structure and ground state.", "r²SCAN puts Cu's and Ag's filled d levels too high, so such a compound's gap is typically 0.8 to 1.5 eV too narrow, and can close."], "structure": {"cell": {"a": 4.655, "b": 6.985, "c": 10.569}, "sites": [["Ag", "4a", 0.0174, 0.1039, 0.2729], ["Ag", "4a", 0.0905, 0.1292, 0.6245], ["Ge", "4a", 0.019, 0.6319, 0.5646], ["O", "4a", 0.1516, 0.9154, 0.959], ["O", "4a", 0.1945, 0.6436, 0.7107], ["O", "4a", 0.2279, 0.3282, 0.9404]], "relaxed_in": "r²SCAN", "starting_structure": "a calculated one from the Materials Project"}, "values": {"host_band_gap_eV": 1.31, "stable_charges": [1, 0], "transition_levels": [{"charges": "+1/0", "above_valence_band_eV": 1.23, "below_conduction_band_eV": 0.08, "kind": "shallow donor"}], "formation_energy_with_fermi_level_at_valence_band_top_eV": {"+1": 0.32, "0": 1.54}, "formation_energy_with_fermi_level_in_mid_gap_eV": 0.97, "growth_for_these_energies": {"chemical_potentials_from_elements_at_0_K_eV": {"Ag": -0.06}, "in_equilibrium_with": ["the phases into which the crystal would decompose, in its place", "solid GeO₂ from the Materials Project", "solid Ag₅GeO₄ from the Materials Project"]}}, "ground_state": {"method": "r²SCAN", "program": "our DFT code", "energy_above_hull_meV_per_atom": 15, "magnetic_order": "none"}, "notes_on_the_results": {"notes": ["Aligned by the mean electrostatic potential, HSE06's valence-band top lies 0.71 eV below r²SCAN's, and its conduction-band bottom 0.19 eV above r²SCAN's, whose gap is 0.41 eV with the supercell's settings. Unless it is said below, a deep level stays put while those edges move, so its depth changes by that edge's shift.", "The formation energies and levels are from single points in our DFT code with r²SCAN, at the same k-point, on the structures that VASP relaxed: the perfect cell's and the defect's at a charge of +1. The elements' energies are our DFT code's too, as the chemical potentials are. The structures, the spins, the orbitals that decide which states count and the band masses are VASP's. So are r²SCAN's own gap and band edges above.", "The level (+1/0) is shallow: no deeper state of its electron was found by a search that began in PBEsol, and a hydrogen-like model with a calculated band mass of 0.55 free-electron masses binds it by roughly 0.085 eV.", "At a charge of +1, it has 2 O at 2.14 Å."]}, "run_times": {"this_property": ["Our DFT code, r²SCAN single point, 3 runs: from 24 s (24 atoms, 36 k-points) to 1.8 min (96 atoms, 1 k-point) on 4 vCPUs, summing to 3.1 min.", "Our DFT code, HSE06 single point with band energies (24 atoms, 64 k-points, bands at 1 k-point): 2.7 min on 32 vCPUs (AMD EPYC).", "Our DFT code, r²SCAN single point with band energies (24 atoms, 64 k-points, bands at 4 k-points): 1.7 min on 4 vCPUs (Intel Xeon).", "Our DFT code, r²SCAN DFPT permittivity and Born charges with their ground state (24 atoms, 30 k-points): 5.7 min on 16 vCPUs (AMD EPYC).", "Our DFT code, r²SCAN DFPT Γ-point phonons with their ground state (24 atoms, 30 k-points): 79 min on 16 vCPUs (AMD EPYC).", "pydefect, finite-size charge corrections, 9 runs: 2 s each on 4 vCPUs (AMD EPYC), summing to 18 s.", "Its runs, timed or not, include those on the perfect crystal, and any on an element, but not those behind its hull of competing phases."]}}